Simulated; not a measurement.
{"formula": "ZrB12", "space_group": "Fm-3m", "property": "relaxed structure and ground state", "method": {"name": "revPBE", "program": "dft", "in_general": "The crystal is relaxed with density functional theory in a plane-wave PAW code, using revPBE, a GGA functional, with spin. DFT starts from a learned potential's guess (PET-MAD or PET-OMat) where that lies near the starting structure, and from the starting structure too where the guess goes far. A few collinear magnetic orders are tried wherever a moment survives, and the relaxation keeps the starting symmetry unless such an order lowers it. All this is at 0 K, for perfectly ordered crystals, without zero-point energy, spin–orbit coupling, a Hubbard U or long-range dispersion forces."}, "values": {"volume_Å3_per_atom": 7.9, "density_g_per_cm3": 3.57, "formation_energy_eV_per_atom": -0.216, "band_gap_eV": 0.0, "magnetic_order": "none"}, "structure": {"cell": {"a": 7.434}, "sites": [["Zr", "4a", 0, 0, 0], ["B", "48i", 0.5, 0.1696, 0.1696]], "relaxed_in": "revPBE", "starting_structure": "a measured one from the Crystallography Open Database", "before_relaxation": {"space_group": "Fm-3m", "cell": {"a": 7.408}, "sites": [["Zr", "4a", 0, 0, 0], ["B", "48i", 0.5, 0.1698, 0.1698]]}}, "measured": ["Measured at 293 K: a = 7.408 Å (Zeitschrift für Kristallographie - New Crystal Structures 217, 301, 2002; COD 8100741). The relaxed volume is 1.1% larger. In the measured cell, the relaxed fractional coordinates put every atom within 0.01 Å of its measured place."], "notes_on_the_results": {"notes": ["Relaxed ZrB₁₂: space group Fm-3m, 13 atoms in the primitive cell, 7.90 Å³ per atom, 3.57 g/cm³", "Neighbours: Zr has 24 B at 2.76 Å. B has 5 B (1 at 1.69 and 4 at 1.78 Å) and 2 Zr at 2.76 Å.", "Formation energy: −0.216 eV per atom, from hcp Zr (space group P6_3/mmc) and α-rhombohedral B (space group R-3m).", "Magnetism: no moments survive from a start with parallel spins.", "Band gap (revPBE): none, so it is a metal. The density of states at the Fermi level, averaged over about 0.1 eV, is 0.10 per eV per atom."]}, "run_times": {"this_calculation": ["revPBE single point, 4 runs (13 atoms): from 4 s (1,024 k-points) to 5 s (7×7×7 k-mesh, spin-polarised, light settings) on 4 vCPUs (AMD EPYC), summing to 18 s.", "revPBE relaxation (13 atoms, 7×7×7 k-mesh, 6 steps): 5 s on 4 vCPUs (AMD EPYC).", "revPBE single point with band energies (13 atoms, 432 k-points, bands at 83 k-points): 6 s on 4 vCPUs (AMD EPYC).", "Together these used 1.9 vCPU-minutes."]}}